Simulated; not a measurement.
{"formula": "SrCu2GeS4", "space_group": "P3_221", "property": "Seebeck coefficient against doping and temperature", "of": {"carriers": "holes"}, "method": {"name": "Boltzmann equation at a constant relaxation time, on r²SCAN's bands with spin–orbit coupling", "program": "Our DFT code and BoltzTraP2 26.3.1", "known_error": "In our only tests with gaps over 1 eV in r²SCAN, on three oxides and TiCoSb, whose gaps reach 2.2 eV, it fell short of all 14 measured coefficients, typically by a third. Our checks add no k-points between the lines that a note describes, so a value can occasionally be off by several times what they show, above all where many bands cross near an edge, as in a supercell."}, "notes": ["Each mass is that of one parabolic band with as many holes and the same conductivity or Seebeck coefficient.", "The values without an axis are for grains of all orientations side by side.", "While one sign of carrier conducts, the coefficient depends on how the relaxation time changes with energy, and not on its length. The second set of values has scattering in proportion to the density of states, which in doped crystals missed measurements by more, nearly always falling short, and sometimes had the wrong sign.", "The highest power factor is sought among the dopings of 10¹⁷ to 10²¹ per cm³ that give the coefficient the carriers' own sign, and leave the Fermi level within 0.5 eV of the gap.", "Doping only moves the Fermi level in the static crystal's bands, which is crude at 10²¹ per cm³. Phonon drag and polarons are left out, and whether the crystal can be so doped or so heated isn't calculated.", "The remaining notes are on the crystal's structure and ground state.", "r²SCAN puts Cu's and Ag's filled d levels too high, so such a compound's gap is typically 0.6 to 1.1 eV too narrow, and can close."], "structure": {"cell": {"a": 6.138, "c": 15.208}, "sites": [["Sr", "3a", 0.4454, 0, "2/3"], ["Cu", "6c", 0.0752, 0.4237, 0.5782], ["Ge", "3b", 0.2854, 0, "1/6"], ["S", "6c", 0.0371, 0.5277, 0.948], ["S", "6c", 0.1022, 0.7674, 0.5022]], "relaxed_in": "r²SCAN", "starting_structure": "a measured one from the Crystallography Open Database"}, "values": {"net_doping_per_cm3": [1e+18, 1e+19, 1e+20, 1e+21], "seebeck_coefficient_microvolt_per_K": {"300 K": [514, 320, 146, 46], "600 K": [621, 424, 234, 95], "900 K": [694, 498, 304, 139]}, "seebeck_coefficient_with_scattering_by_density_of_states_microvolt_per_K": {"300 K": [427, 237, 93, -31], "600 K": [542, 345, 159, -1], "900 K": [610, 413, 219, 42]}, "seebeck_coefficient_by_axis_microvolt_per_K": {"a": {"300 K": [516, 322, 146, 34], "600 K": [617, 419, 228, 82], "900 K": [684, 487, 293, 124]}, "c": {"300 K": [498, 306, 146, null], "600 K": [655, 458, 277, null], "900 K": [null, null, null, null]}}, "conductivity_over_relaxation_time_1e18_per_ohm_m_s": {"300 K": [0.026, 0.25, 2.3, 12], "600 K": [0.018, 0.18, 1.7, 10], "900 K": [0.012, 0.12, 1.1, 8.0]}, "conductivity_over_relaxation_time_by_axis_1e18_per_ohm_m_s": {"a": {"300 K": [0.034, 0.34, 3.1, 15], "600 K": [0.024, 0.24, 2.2, 13], "900 K": [0.015, 0.15, 1.5, 9.8]}, "c": {"300 K": [0.0082, 0.079, 0.65, null], "600 K": [0.0061, 0.06, 0.57, null], "900 K": [null, null, null, null]}}, "undoped_seebeck_coefficient_microvolt_per_K": {"900 K": -428}, "undoped_seebeck_coefficient_with_scattering_by_density_of_states_microvolt_per_K": {"900 K": -472}, "undoped_seebeck_coefficient_by_axis_microvolt_per_K": {"a": {"900 K": -313}, "c": {"900 K": -720}}, "undoped_conductivity_over_relaxation_time_1e18_per_ohm_m_s": {"900 K": 0.00064}, "undoped_conductivity_over_relaxation_time_by_axis_1e18_per_ohm_m_s": {"a": {"900 K": 0.00069}, "c": {"900 K": 0.00054}}, "undoped_carriers_of_each_sign_per_cm3": {"900 K": 1.5e+16}, "fermi_level_below_the_valence_band_top_eV": {"300 K": [-0.08, -0.02, 0.05, 0.21], "600 K": [-0.24, -0.12, 0.0, 0.18], "900 K": [-0.44, -0.26, -0.08, 0.13]}, "conductivity_mass_in_electron_masses": {"300 K": [1.1, 1.1, 1.2, 2.3], "600 K": [1.6, 1.6, 1.7, 2.8], "900 K": [2.4, 2.4, 2.5, 3.5]}, "seebeck_mass_in_electron_masses": {"300 K": [1.2, 1.2, 1.3, 1.5], "600 K": [1.3, 1.3, 1.4, 1.7], "900 K": [1.6, 1.6, 1.6, 1.8]}, "highest_power_factor_over_relaxation_time_1e10_W_per_m_K2_s": {"300 K": 4.8, "600 K": 11, "900 K": 16}, "doping_at_that_power_factor_per_cm3": {"300 K": 9e+19, "600 K": 3e+20, "900 K": 7e+20}, "seebeck_coefficient_at_that_power_factor_microvolt_per_K": {"300 K": 152, "600 K": 159, "900 K": 164}, "gap_of_these_bands_eV": 1.51}, "ground_state": {"method": "r²SCAN", "program": "our DFT code", "energy_above_hull_meV_per_atom": 0, "magnetic_order": "none"}, "notes_on_the_results": {"notes": ["The bands have a gap of 1.51 eV, against a gap of 1.53 eV without spin–orbit coupling.", "The sums count the calculated bands' states within 1.2 eV of the band edges, with BoltzTraP2's limit on the Fermi function's argument (fd._FD_XMAX) set to 60. For the second set, our script finds the mean squared velocity at each energy in bins of 0.005 meV, on up to eight randomly shifted k-meshes.", "BoltzTraP2 interpolated the bands from 418 k-points that symmetry leaves distinct, and misses further points near the edges by about 1 meV. The crystal's lattice planes lie up to 15.2 Å apart, so each k-point near a band edge was put on a line of 16 across the zone, at right angles to those planes. As a check, the sums were repeated with lines of half as many, and with a Fourier series that is smoother from one line to the next, each time with other random shifts. That changes the given tables of Seebeck coefficients and conductivities by 5% or less, with a coefficient's size taken as at least 86 μV/K and at most 500. Any that it changes by over 5%, or doesn't give, is null, as is an axis's coefficient wherever its conductivity is. So is any mass or power factor that rests on one, or itself changes by over 10%, or whose best doping isn't settled.", "The undoped values hang on the gap, and the coefficient above all on the assumption that electrons and holes have the same relaxation time. At 900 K they hold only for a perfect crystal, since a real one's defects can outnumber so few carriers. At 300 and 600 K so few carriers cross the gap that they aren't given.", "The remaining notes are on the crystal's structure and ground state.", "The crystal's relaxation began in space group P3_2 with 24 atoms in the primitive cell, and ended within 0.03 Å of the higher symmetry of space group P3_221.", "An estimate puts this formula's other structure higher. It rests on a stored DFT result in ABINIT's r²SCAN, shifted by a fit to the scale of our DFT code's r²SCAN. Only the shift depends on a structure that a learned potential relaxed."]}, "run_times": {"this_property": ["Our DFT code, r²SCAN+SOC single point with band energies, 6 runs (24 atoms, 32 k-points): from 2.1 min (bands at 78 k-points) to 6.9 min (bands at 111 k-points) on 16 vCPUs, summing to 28 min.", "BoltzTraP2, band interpolation and Boltzmann transport, 3 runs (24 atoms, 36 bands): from 25 s (210 irreducible k-points) to 46 s (418 irreducible k-points) on 4 vCPUs (Intel Xeon), summing to 1.8 min.", "Together these used 7.7 vCPU-hours."]}}